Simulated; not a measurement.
{"formula": "BaIrSb", "space_group": "P2_13", "property": "electric field gradients and quadrupole couplings", "method": {"name": "r²SCAN+rVV10", "program": "dft", "known_error": "These runs use's own PAW data, which differ from the ground state's."}, "notes": ["The gradients are for atoms at rest. Vzz is the tensor's principal value of largest size. A coupling is the size of eQVzz/h, for the isotope's tabulated quadrupole moment Q (Stone, IAEA, INDC(NDS)-0833, 2021).", "Spin–orbit coupling is left out, which can move the gradients at and beside Ir and Sb. In our tests it moved some heavy elements' by next to nothing, and Bi's in Bi₂Se₃ by over half."], "caution": "Some of these results are doubtful; see the notes after them.", "values": {"sites": {"Ba": {"Vzz_1e21_V_per_m2": -0.9, "asymmetry": 0.0, "isotope": "137Ba", "quadrupole_coupling_size_MHz": 5.13, "highest_NQR_line_MHz": 2.56}, "Ir": {"Vzz_1e21_V_per_m2": 24.5, "asymmetry": 0.0, "Vzz_axis": "along ⟨111⟩", "isotope": "191Ir", "quadrupole_coupling_size_MHz": 483, "highest_NQR_line_MHz": 242}, "Sb": {"Vzz_1e21_V_per_m2": 17.2, "asymmetry": 0.0, "isotope": "121Sb", "quadrupole_coupling_size_MHz": 225, "highest_NQR_line_MHz": 67.6}}}, "structure": {"cell": {"a": 7.023}, "sites": [["Ba", "4a", 0.102, 0.102, 0.102], ["Ir", "4a", 0.8348, 0.8348, 0.8348], ["Sb", "4a", 0.4084, 0.4084, 0.4084]], "relaxed_in": "r²SCAN+rVV10", "starting_structure": "a calculated one from the Alexandria database"}, "ground_state": {"method": "r²SCAN+rVV10", "program": "dft", "energy_above_hull_meV_per_atom": 83, "magnetic_order": "none"}, "notes_on_the_results": {"notes": ["Among the atoms of Ir, Vzz lies along 4 different directions.", "By Löwdin's projections in the DFT code, Ir's d orbitals hold 8.32 electrons, and dxy + dx²−y² − (dxz + dyz)/2 − dz² is −0.35, with z along the axis of Vzz. These counts move charge from anions to cations, so they compare only between sites with like neighbours, and to about 0.03 electron. A positive imbalance makes Vzz more positive, but uneven p orbitals, which aren't counted, often outweigh it.", "The gradient at Ir is less sure than the known error says.", "At Ba and Sb, a coarser mesh of k-points may change the gradient by up to a quarter, or by 0.04 × 10²¹ V/m² where it is small."]}, "run_times": {"this_property": ["r²SCAN+rVV10 single point with electric field gradients (12 atoms, 9×9×9 k-mesh): 1.9 min on 4 vCPUs (Intel Xeon).", "r²SCAN+rVV10 single point with electric field gradients on a coarser k-mesh as a check (12 atoms, 250 k-points): 19 s on 4 vCPUs (Intel Xeon).", "r²SCAN+rVV10 single point (12 atoms, 250 k-points): 59 s on 4 vCPUs (Intel Xeon).", "Together these used 13 vCPU-minutes."]}}